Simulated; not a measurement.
{"formula": "Zr6MnP2", "space_group": "P-62m", "property": "magnetic ground state among collinear orders", "method": {"name": "r²SCAN", "program": "dft", "known_error": "On metals of V to Ni other than oxides and halides in our tests, it told rightly whether a magnet has a net moment or is an antiferromagnet in 82 of 96, made strong magnets' net moments 14% too large on average, and gave moments to 13 of 22 that have no magnetic order. Its competing phases and elements may have used any of our builds. Put on one zero, their energies agreed within 0.13 meV per atom in nine of ten, but about one magnetic run in fifty ended in another state."}, "notes": ["The moments are spins alone, and a site's is that within a sphere whose radius is about 0.4 of its atom's shortest bond.", "A label such as Zr1 counts that element's sites, in the structure's order.", "Plain r²SCAN's moments in the antiferromagnetic metals that we tested were about right where the measured ones are large, but 1 to 2 μB too high where those are about 2 μB or less. Plain r²SCAN also gives moments, small or large, to many metals that have no magnetic order."], "caution": "Some of these results are doubtful; see the notes after them.", "values": {"magnetic_order": "antiferromagnetic", "kind_of_order_is_decided_in_this_method": true, "net_moment_μB_per_formula_unit": 0.0, "site_moments_μB": {"Zr1": [0.05, -0.05], "Zr2": [0.1, -0.1, 0.06, -0.06], "Mn": [2.65, -2.65]}, "list_of_orders": [{"order": "the ground state's order (spins opposed in none of the Mn–Mn pairs at 3.70 Å and 2/3 at 7.32 Å)", "energy_meV_per_magnetic_atom": -26}, {"order": "parallel spins", "energy_meV_per_magnetic_atom": 0}, {"order": "spins opposed in half of the Mn–Mn pairs at 3.70 Å and none at 7.32 Å", "energy_meV_per_magnetic_atom": 51}, {"order": "spins opposed in half of the Mn–Mn pairs at 3.70 Å and 2/3 at 7.32 Å", "energy_meV_per_magnetic_atom": 60}, {"order": "spins opposed in all of the Mn–Mn pairs at 3.70 Å and none at 7.32 Å", "energy_meV_per_magnetic_atom": 69}]}, "structure": {"cell": {"a": 7.323, "c": 3.688}, "sites": [["Zr", "3f", 0.418, 0, 0], ["Zr", "3g", 0.7467, 0, 0.5], ["Mn", "1a", 0, 0, 0], ["P", "2d", "1/3", "2/3", 0.5]], "relaxed_in": "r²SCAN", "starting_structure": "a calculated one from the Open Quantum Materials Database"}, "ground_state": {"method": "r²SCAN", "program": "dft", "energy_above_hull_meV_per_atom": 92}, "notes_on_the_results": {"notes": ["By their coarse meshes of k-points, the list's energies can be several meV off.", "Spins are parallel out to 3.69 Å, and opposed in 2/3 of the Mn–Mn pairs at 7.32 Å and in none at 7.38 Å. The spins form alternating (100) layers, 6.3 Å apart.", "This is the lowest state found from 11 collinear starts. The list's distances and energies, per Mn, are from rougher runs with fewer k-points, on the structure relaxed from parallel spins. With the two compared states relaxed and with the full k-points, this state lies 27 meV per Mn below parallel spins. The list leaves out further states, from +134 up."]}}